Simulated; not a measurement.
{"formula": "AgIO3", "space_group": "Pbca", "property": "a calculation that gave no result", "of": "the paramagnet's gap, local moments and mass enhancement, from its d electrons' repulsion", "method": {"name": "DFT+DMFT, starting from the crystal as relaxed in r²SCAN+rVV10", "program": "Quantum ESPRESSO 7.5", "settings": {"double_counting": "following", "kelvin": 600, "anion_u": true}, "in_general": "Dynamical mean-field theory solves open d shells' density–density repulsion by quantum Monte Carlo, without magnetic order, spin–orbit coupling or correlations between atoms. It starts from DFT, with a fixed U lowering anions' p levels. U is from linear response (±0.5 eV), and J 70% of the atom's. Gaps are mostly within 1 eV of measurement (Fe₂O₃'s is nearly doubled), γ within about threefold. Some Mott insulators stay metallic. Its bands are r²SCAN's, or PBEsol's if that loop fails, lets a d count run away or loses a high spin. In our tests its gaps on r²SCAN's and PBEsol's bands differed by up to about 0.8 eV, either way. On r²SCAN's its γ was lower in 9 of 10 metals, typically by 15%, and so further below measurement in 8. On r²SCAN's bands over a third of the high-spin oxides of Mn, Fe and Co didn't settle, and so got no values. On PBEsol's, the fluoride MnF₂'s gap is 2 to 4 eV too narrow. Quantum ESPRESSO gives the bands and U. TRIQS gives the orbitals and lattice sums, and w2dynamics the Monte Carlo, which TRIQS repeats. Our own scripts run the loop, fit the self-energy, and derive gaps, masses and γ."}, "notes": ["Its times may leave out other runs that it had begun."], "structure": {"cell": {"a": 5.367, "b": 7.411, "c": 15.127}, "sites": [["Ag", "8c", 0.2399, 0.1543, 0.2109], ["I", "8c", 0.2243, 0.5969, 0.9189], ["O", "8c", 0.0133, 0.7099, 0.4137], ["O", "8c", 0.0164, 0.5778, 0.0878], ["O", "8c", 0.1719, 0.0968, 0.8037]], "relaxed_in": "r²SCAN+rVV10", "starting_structure": "a calculated one from the Materials Project"}, "notes_on_the_results": {"notes": ["In PBEsol without spin, the d shell of Ag has under 0.25 states in the nearest 1.5 eV of the filled bands or of the empty ones. That is this method's cut-off, so it finds no open shell to correlate."]}, "run_times": {"this_calculation": ["Quantum ESPRESSO, PBEsol ground state with its orbital projections (40 atoms): 2.1 min on 16 vCPUs (AMD EPYC)."]}}